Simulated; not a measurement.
{"formula": "LiV3O8", "space_group": "P2_1/m", "property": "spin–orbit splittings at the band edges", "method": {"name": "r²SCAN with spin–orbit coupling", "program": "dft", "known_error": "In our tests on 11 semiconductors with no atom heavier than tellurium, r²SCAN's split-off energies were typically 5% under the measured ones (in Carrier and Wei, arXiv:cond-mat/0403409), while its gaps are usually too narrow, and its spin splittings have had only one test against measurement (Sakano et al., arXiv:1205.3005)."}, "notes": ["The bands, and so the gap, were made self-consistent with spin–orbit coupling, with no atom moved.", "The crystal has an inversion, which with time reversal keeps every level twofold, so no band's spins are split.", "Coordinates of k are in the reciprocal axes of the conventional cell.", "The remaining notes are on the crystal's structure and ground state.", "The gap in r²SCAN is typically 20 to 30% too narrow, by our tests."], "structure": {"cell": {"a": 6.687, "b": 3.547, "c": 11.736, "beta": 104.67}, "sites": [["Li", "2e", 0.1839, 0.25, 0.1818], ["V", "2e", 0.6964, 0.25, 0.0381], ["V", "2e", 0.7304, 0.25, 0.3069], ["V", "2e", 0.8691, 0.25, 0.5808], ["O", "2e", 0.0527, 0.25, 0.4286], ["O", "2e", 0.1809, 0.25, 0.6758], ["O", "2e", 0.3928, 0.25, 0.9589], ["O", "2e", 0.5043, 0.25, 0.22], ["O", "2e", 0.6695, 0.25, 0.4506], ["O", "2e", 0.7628, 0.25, 0.6884], ["O", "2e", 0.8224, 0.25, 0.938], ["O", "2e", 0.8738, 0.25, 0.1731]], "relaxed_in": "r²SCAN", "starting_structure": "a calculated one from the Materials Project"}, "values": {"r²SCAN_gap_without_the_coupling_eV": 1.89, "r²SCAN_gap_with_the_coupling_eV": 1.89, "valence_top_at": "near k = (0.5, 0.44, −0.5)", "conduction_bottom_at": "zone-boundary point k = (0.5, 0, 0)", "valence_spin_splitting_meV": 0, "valence_spin_splitting_coefficient_α_eV_Å": 0, "conduction_spin_splitting_meV": 0, "conduction_spin_splitting_coefficient_α_eV_Å": 0}, "ground_state": {"method": "r²SCAN", "program": "dft", "energy_above_hull_meV_per_atom": 0, "magnetic_order": "none"}, "notes_on_the_results": {"notes": ["Without the coupling, neither edge is a threefold level that lies clear of the other bands, so no split-off energy is given."]}, "run_times": {"this_property": ["r²SCAN+SOC single point with band energies (24 atoms, 40 k-points, with a search for the band edges over many further k-points): 18 s on 16 vCPUs (AMD EPYC)."]}}